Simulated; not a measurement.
{"formula": "ZnMoF6", "space_group": "C2/m", "property": "effective masses", "method": {"name": "r²SCAN+U without spin–orbit coupling or phonons, as the bare bands' conductivity masses, averaged over each edge's carriers at 300 K", "program": "The DFT code and BoltzTraP2 26.3.1"}, "notes": ["A carrier's mass is the harmonic mean over directions.", "The distance to the next band is the least at one k-point, among the states within 0.1 eV of the edge.", "A density-of-states mass is that of one band with both spins which would hold as many carriers.", "The moments are held in their order, which a real crystal may have lost at 300 K. Another order, even of nearly the same energy, can halve or double a heavy mass.", "Values are capped at 50 mₑ. A heavier mass is only rough, and the interpolation's noise can make it far too light.", "These masses can depend strongly on the U, and with the same U two codes differed by a quarter in one of our tests. Real carriers in such a crystal may hop as small polarons, which are left out.", "Coordinates of k are in the reciprocal axes of the conventional cell.", "The remaining notes are on the crystal's structure and ground state.", "The gap in r²SCAN+U may be too narrow, but a U on Mo or W can also open a gap in a crystal that is really a metal.", "r²SCAN+U can choose the wrong magnetic order, or give one to a crystal that really has none.", "With a U, an order of the d orbitals can distort a crystal far more than it really does."], "caution": "Some of these results are doubtful; see the notes after them.", "structure": {"cell": {"a": 9.192, "b": 5.623, "c": 5.355, "beta": 124.73}, "sites": [["Zn", "2a", 0, 0, 0], ["Mo", "2d", 0, 0.5, 0.5], ["F", "4i", 0.248, 0, 0.1296], ["F", "8j", 0.0586, 0.2558, 0.3147]], "relaxed_in": "r²SCAN+U (U = 2.7 eV on Mo)", "starting_structure": "a calculated one from the Open Quantum Materials Database"}, "values": {"electron_mass_mₑ": 14, "electron_masses_by_direction_mₑ": {"along b": 4.9, "at 11° from c": "over 50", "at 11° from the normal to the bc plane": "over 50"}, "electron_density_of_states_mass_mₑ": 16, "effective_density_of_conduction_states_at_300_K_per_cm3": 1.7e+21, "conduction_bottom_at": "zone-boundary point k = (1, 0, 0)", "distance_to_the_next_conduction_band_of_its_spin_eV": 2.55, "distance_to_the_conduction_bottom_of_the_other_spin_eV": 1.1, "hole_mass_mₑ": 4.8, "hole_masses_by_direction_mₑ": {"at 25° from the normal to the ab plane": 3.4, "along b": 5.9, "at 5° from [10−1]": 6.2}, "hole_density_of_states_mass_mₑ": 2.8, "effective_density_of_valence_states_at_300_K_per_cm3": 1.2e+20, "valence_top_at": "zone-boundary point k = (1, 0, 0)", "distance_to_the_next_valence_band_of_its_spin_eV": 0.19, "distance_to_the_valence_top_of_the_other_spin_eV": 2.07}, "ground_state": {"method": "r²SCAN+U", "program": "dft", "energy_above_hull_meV_per_atom": 0, "magnetic_order": "ferromagnetic", "kind_of_order_is_decided_in_this_method": false}, "notes_on_the_results": {"notes": ["Electrons, whose edge lies at the zone-boundary point k = (1, 0, 0): 4.94 mₑ along b, 130 at 11° from c and 560 at 11° from the normal to the bc plane, with a harmonic mean of 14.2. Their density-of-states mass, that of one band with both spins which would hold as many carriers as all their valleys do, is 16.3 mₑ. At the edge's own wavevector, the next band of its spin lies 2.68 eV higher. Among the states within 0.1 eV of the edge, that vertical distance falls to about 2.55 eV. The other spin's edge lies about 1.10 eV higher.", "HSE06 puts the conduction bottom at zone-boundary point k = (0, 0, 0.5), so the electrons' masses may differ from these.", "The remaining notes are on the crystal's structure and ground state.", "The crystal's relaxation moved far from the starting structure.", "The crystal's relaxation began in space group Fm-3m with 8 atoms in the primitive cell, and didn't keep that symmetry.", "The magnetic order is undecided, since the lowest states are too close to rank with confidence.", "The gap depends on the order: in r²SCAN+U and on the same k-points, another state, with opposed spins and no net moment, has a gap that is 0.15 eV wider."], "on_the_method": {"known_error": "We have no test on magnets or on bands as narrow as its electrons' and holes', whose masses depend strongly on the functional and the U, and whose real carriers often hop as small polarons."}}, "run_times": {"this_property": ["r²SCAN+U single point with band energies, 4 runs (8 atoms, 384 k-points, spin-polarised): from 11 s (bands at 150 k-points) to 19 s (bands at 320 k-points) on 16 vCPUs (AMD EPYC), summing to 57 s.", "BoltzTraP2, band interpolation and Boltzmann transport (8 atoms, 3 bands, 408 irreducible k-points): 6 s on 4 vCPUs (AMD EPYC).", "Together these used 16 vCPU-minutes."]}}